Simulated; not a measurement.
{"formula": "CaMg3Ag2", "space_group": "P6/mmm", "property": "relaxed structure and formation energy", "method": {"name": "r²SCAN", "program": "dft", "known_error": "On alloys and other crystals with few anions or none in our tests, it missed measured formation enthalpies by 0.05 eV per atom and volumes by 1.5% on average. Its competing phases and elements may have used any of our builds. Put on one zero, their energies agreed within 0.13 meV per atom in nine of ten, but about one magnetic run in fifty ended in another state."}, "notes": ["A learned potential took the relaxation's first steps, and DFT finished it. No distortion of lower symmetry was looked for, except any that an order of spins or orbitals brings, so the crystal may be unstable against one.", "The hull is built from a list of measured and predicted phases of these elements, in the same method. Most of those were relaxed by a learned potential and then loosely by DFT, which in a few left the potential's cell as it was.", "In our tests the cohesive energies of 22 transition metals missed by 0.4 eV per atom on average, and a compound carries its elements' errors in proportion.", "The states at the Fermi level are averaged over about 0.1 eV.", "The formation energy is relative to fcc Ca, hcp Mg and fcc Ag.", "Our list of phases has no other structure of this formula, so none was compared."], "structure": {"cell": {"a": 5.931, "c": 4.506}, "sites": [["Ca", "1a", 0, 0, 0], ["Mg", "3g", 0.5, 0, 0.5], ["Ag", "2c", "1/3", "2/3", 0]], "relaxed_in": "r²SCAN", "before_relaxation": {"source": "a calculated one from the Alexandria database", "space_group": "P6/mmm", "cell": {"a": 5.926, "c": 4.577}, "sites": [["Ca", "1a", 0, 0, 0], ["Mg", "3g", 0.5, 0, 0.5], ["Ag", "2c", "1/3", "2/3", 0]]}}, "values": {"formation_energy_eV_per_atom": -0.179, "energy_above_hull_meV_per_atom": 34, "cohesive_energy_eV_per_atom": 2.34, "band_gap_eV": 0.0, "states_at_fermi_level_per_eV_per_atom": 0.41, "unenhanced_sommerfeld_coefficient_mJ_per_K2_per_mol_of_atoms": 0.96, "density_g_per_cm3": 3.98, "volume_Å3_per_atom": 22.87, "magnetic_order": "none", "dimensions_of_bonding": 3, "is_polar": false, "nearest_neighbours_Å": {"Mg–Ag": 2.83, "Ca–Ag": 3.42}, "neighbours": {"Ca": "6 Ag at 3.42 Å and 12 Mg at 3.72 Å", "Mg": "4 Ag at 2.83 Å, 4 Mg at 2.97 Å and 4 Ca at 3.72 Å [distorted icosahedron]", "Ag": "6 Mg at 2.83 Å, 3 Ca at 3.42 Å and 3 Ag at 3.42 Å"}, "lowest_mixture_of_other_formulas": [{"formula": "Mg2Ag", "space_group": "Fd-3m", "share_of_atoms": 0.5, "formation_energy_eV_per_atom": -0.16, "structure_is_from": "Alexandria"}, {"formula": "CaMgAg", "space_group": "Pnma", "share_of_atoms": 0.5, "formation_energy_eV_per_atom": -0.267, "structure_is_from": "OQMD"}], "energy_above_that_mixture_meV_per_atom": 34}, "notes_on_the_results": {"notes": ["No lower state came from starting with parallel spins."]}, "run_times": {"relaxation_and_ground_state": ["The learned potential PET-MAD, first guess at the structure, which DFT may not use (6 atoms): 9 s on 4 vCPUs (Intel Xeon).", "r²SCAN single point, 5 runs (6 atoms): from 8 s (80 k-points, spin-polarised) to 16 s (288 k-points, spin-polarised, light settings) on 4 vCPUs (Intel Xeon), summing to 61 s.", "r²SCAN relaxation (6 atoms, 392 k-points, 4 steps): 11 s on 4 vCPUs (Intel Xeon).", "r²SCAN relaxation (6 atoms, 891 k-points, 4 steps): 10 s on 16 vCPUs (Intel Xeon).", "r²SCAN single point with band energies (6 atoms, 441 k-points, bands at 152 k-points): 10 s on 4 vCPUs (Intel Xeon).", "Together these used 8.7 vCPU-minutes."]}}